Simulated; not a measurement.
{"formula": "Cs2RbCd2F7", "space_group": "I4/mmm", "property": "band gap", "method": {"name": "HSE06, without phonons or spin–orbit coupling, but for the values that name the coupling", "program": "dft"}, "notes": ["Coordinates of k are in the reciprocal axes of the conventional cell."], "values": {"band_gap_eV": 5.71, "gap_type": "indirect", "valence_top_at": "zone-boundary point k = (0.5, 0.5, 0)", "conduction_bottom_at": "Γ", "least_direct_gap_eV": 6.83, "least_direct_gap_at": "Γ", "band_gap_with_spin_orbit_eV": 5.7}, "structure": {"cell": {"a": 4.453, "c": 23.478}, "sites": [["Cs", "4e", 0, 0, 0.1845], ["Rb", "2a", 0, 0, 0], ["Cd", "4e", 0, 0, 0.406], ["F", "2b", 0, 0, 0.5], ["F", "4e", 0, 0, 0.3117], ["F", "8g", 0, 0.5, 0.0913]], "relaxed_in": "r²SCAN", "starting_structure": "a calculated one from the Alexandria database"}, "ground_state": {"method": "r²SCAN", "program": "dft", "energy_above_hull_meV_per_atom": 1, "band_gap_eV": 4.46, "magnetic_order": "none"}, "notes_on_the_results": {"notes": ["The gap with spin–orbit coupling is HSE06's, less the 0.01 eV that the coupling takes from the gap in r²SCAN on this structure."], "on_the_method": {"known_error": "In our tests on ten ionic halides to which it gave 4 to 6 eV, HSE06 was 1.1 to 2.6 eV narrower than the measured band gap."}}, "run_times": {"this_property": ["HSE06 single point with band energies (12 atoms, 25 k-points, bands at 5 k-points): 21 s on 16 vCPUs (Intel Xeon).", "r²SCAN+SOC single point with band energies (12 atoms, 49 k-points, with a search for the band edges over many further k-points): 8 s on 16 vCPUs (AMD EPYC).", "Together these used 7.7 vCPU-minutes.", "Of these, the runs added for a study of the band edges with spin–orbit coupling (methods run: r²SCAN+SOC) used 2.1 vCPU-minutes.", "A calculation may also rest on runs that weren't added for it."]}}